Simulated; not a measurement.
{"formula": "Cr2O2BrF", "space_group": "Pmm2", "property": "band gap", "method": {"name": "HSE06, without phonons or spin–orbit coupling", "program": "dft", "known_error": "In our tests on 44 magnetic insulators of 3d metals, HSE06 missed the measured gap, mostly an edge of absorption, by 0.7 eV on average, and was usually too wide."}, "notes": ["The least direct gap is taken within one spin.", "HSE06's band edges were sought on its k-mesh, at points where the ground state's bands lie at or near their edges, and where its own levels pointed to a narrower gap. So a place that symmetry doesn't fix is usually taken from those bands, and is only rough.", "Excitations within a partly filled d shell can absorb light far below this gap.", "Coordinates of k are in the reciprocal axes of the conventional cell.", "The remaining notes are on the crystal's structure and ground state.", "r²SCAN+U+rVV10 can choose the wrong magnetic order, or give one to a crystal that really has none."], "caution": "The crystal's structure or ground state is in some doubt; see the notes after the results.", "structure": {"cell": {"a": 3.129, "b": 3.87, "c": 6.993}, "sites": [["Cr", "1a", 0, 0, 0], ["Cr", "1d", 0.5, 0.5, 0.2413], ["O", "1b", 0, 0.5, 0.0573], ["O", "1c", 0.5, 0, 0.1827], ["Br", "1b", 0, 0.5, 0.5095], ["F", "1c", 0.5, 0, 0.8287]], "relaxed_in": "r²SCAN+U+rVV10 (U = 1 eV on Cr)", "starting_structure": "a calculated one from the Open Quantum Materials Database"}, "values": {"band_gap_eV": 3.25, "gap_type": "indirect", "valence_top_at": "zone-boundary point k = (0, 0, 0.5)", "conduction_bottom_at": "near k = (0.3, 0, 0.5)", "least_direct_gap_eV": 3.33, "least_direct_gap_at": "near k = (0.3, 0, 0.5)", "sizes_of_the_largest_moments_within_atomic_spheres_μB": {"Cr": 2.5}}, "ground_state": {"method": "r²SCAN+U+rVV10", "program": "dft", "energy_above_hull_meV_per_atom": 83, "band_gap_eV": 1.94, "magnetic_order": "ferromagnetic", "kind_of_order_is_decided_in_this_method": false}, "notes_on_the_results": {"notes": ["Both edges belong to the majority spin.", "The remaining notes are on the crystal's structure and ground state.", "The magnetic order is undecided, since the lowest states are too close to rank with confidence.", "The gap depends on the order: in r²SCAN+U+rVV10 and on the same k-points, another state, with opposed spins and no net moment, has a gap that is 0.06 eV wider."]}, "run_times": {"this_property": ["HSE06 single point with band energies (6 atoms, 108 k-points, bands at 9 k-points, spin-polarised): 25 s on 16 vCPUs (Intel Xeon)."]}}